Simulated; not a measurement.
{"formula": "Sb2Se3", "space_group": "Pnma", "property": "point defect", "of": {"defect": "Sn on Sb's site", "site": ["Sb", "4c", 0.3552, 0.25, 0.9615]}, "method": {"name": "HSE06 supercell at one k-point, with the atoms relaxed from where r²SCAN+rVV10 left them after a search in PBEsol, and corrected for its size, with r²SCAN+rVV10's changes of energy in a larger supercell of 120 atoms", "program": "VASP 6.6.1, with our DFT code for the band gap and the permittivities, and pydefect 0.10.1 for the correction", "known_error": "Twenty donors' levels were 0.13 eV from measured ones on average, but the eight deeper than 0.1 eV were 0.3 off and the worst 1.2; those tests had no larger supercell and no relaxation in the hybrid."}, "notes": ["Only the nearest neighbours are listed, so longer bonds may be left out. An element's sites are numbered in the order in which the structure lists them.", "The remaining notes are on the crystal's structure and ground state.", "Without spin–orbit coupling, a narrow gap in r²SCAN+rVV10 of a compound of Sb, Te, Hg or Tl can be too wide as well as too narrow."], "structure": {"cell": {"a": 12.011, "b": 3.989, "c": 11.603}, "sites": [["Sb", "4c", 0.0302, 0.25, 0.1709], ["Sb", "4c", 0.3552, 0.25, 0.9615], ["Se", "4c", 0.0531, 0.25, 0.6287], ["Se", "4c", 0.2104, 0.25, 0.306], ["Se", "4c", 0.3721, 0.25, 0.5542]], "relaxed_in": "r²SCAN+rVV10", "starting_structure": "a measured one from the Crystallography Open Database"}, "values": {"host_band_gap_eV": 1.45, "stable_charges": [1, -1], "transition_levels": [{"charges": "+1/-1", "above_valence_band_eV": 0.51, "below_conduction_band_eV": 0.94}]}, "ground_state": {"method": "r²SCAN+rVV10", "program": "our DFT code", "energy_above_hull_meV_per_atom": 0, "magnetic_order": "none"}, "notes_on_the_results": {"notes": ["Charges from +1 to −1 were calculated, in a supercell of 60 atoms whose images lie 11.6 Å apart. There, at one mean-value k-point, away from Γ, VASP relaxed 33 defect structures with PBEsol, and then, with r²SCAN+rVV10, the best at each charge that the defect held. A relaxation stops, often at its first step in the second functional, once it is predicted to gain under 4 meV more in the first or 8 meV in the second, and that gain is counted. One that runs out of steps may have up to 50 meV left. The size correction (after Kumagai and Oba) uses a static permittivity of 13 to 111 by axis. Each of two sites of Sb had its own search through the charges. The numbers here are for the site Sb2, on which the defect costs least in r²SCAN+rVV10, to within 0.05 eV, at a charge of +1.", "VASP then relaxed the perfect cell and three of the defect's structures in HSE06, on the same lattice but without dispersion forces. The perfect cell's atoms moved by up to 0.05 Å, which gained 0.25 eV, and the defect's structures were given the same moves beforehand. The valence-band top is the perfect cell's highest level, moved by r²SCAN's step from its k-point to the true top. The gap of 1.45 eV is HSE06's by our DFT code on r²SCAN's structure, plus the 0.04 eV by which relaxing widened it at the cell's k-point. These values leave out spin–orbit coupling, which narrows the ground state's gap by 0.08 eV.", "With r²SCAN+rVV10, VASP also relaxed the states that are stable or nearly so in a larger supercell, of 120 atoms whose images lie 16.7 Å apart, and corrected them likewise. That changed their energies by −0.03 eV at +1, 0.00 eV at 0 and +0.01 eV at −1. HSE06 wasn't run in that cell, and its energies at those charges are given the same changes.", "As the Fermi level rises through the gap, the defect's charge goes from +1 to −1. (+1/−1) lies 0.51 eV above the valence-band top and 0.94 eV below the conduction-band bottom. It takes more than one electron at once (negative U), and there the charge 0 lies 0.12 eV higher.", "Counting from the valence-band top, the study from r²SCAN+rVV10's energies, in HSE06's gap of 1.41 eV on r²SCAN's structure, has (+1/−1) at 0.46 eV.", "At a charge of −1, it has 5 Se at 2.72 to 3.04 Å, where Sb had 5 Se at 2.56 to 2.97 Å. At a charge of +1, it has 5 Se at 2.52 to 2.74 Å, where Sb had 5 Se at 2.56 to 2.97 Å, and lies 0.6 Å off the site.", "The defect's own relaxation in HSE06 gained 0.02 eV at +1, 0.01 eV at 0 and 0.02 eV at −1.", "The following capture's numbers are only for information, and aren't settled, since one of its two states isn't counted as stable. At a charge of 0 the defect can capture an electron from the conduction-band bottom, which frees 1.05 eV. The atoms then move, by 6.1 amu^½ Å in mass-weighted distance, and give 0.45 eV to phonons, so the emission peaks at 0.61 eV. Of that relaxation, 0.10 eV is the correction for the cell's size, mostly for the ions' polarisation beyond it. The motion and its forces are only those within the cell. By the forces that set off that motion, the phonons' mean energy is 16 meV, and so the Huang–Rhys factor is 28. That makes the band 0.20 eV wide at half its height in the cold, and 0.36 eV at 300 K. The two states' parabolas cross 0.21 eV up, which is the classical barrier to capture without light. Any error in HSE06's gap passes into these energies. This capture is at the level (0/−1), 0.39 eV above the valence-band top and 1.05 eV below the conduction-band bottom. That isn't among the levels above, since the state at a charge of 0 misses being stable by 0.12 eV where it comes nearest. In that state, with one unpaired electron and 45% of the atoms' spin on one Sn and one Se, it has 5 Se at 2.61 to 2.91 Å, where Sb had 5 Se at 2.56 to 2.97 Å.", "The levels on the other site are only for information, and are from r²SCAN+rVV10's energies in the first supercell, counted from HSE06's valence-band top. On Sb1 it costs 0.06 eV less in mid-gap, and has (+1/−1) at 0.32 eV."]}, "run_times": {"this_property": ["Our DFT code, r²SCAN single point (20 atoms, 20 k-points): 16 s on 4 vCPUs (AMD EPYC).", "Our DFT code, r²SCAN single point (20 atoms, 84 k-points): 13 s on 16 vCPUs (AMD EPYC).", "Our DFT code, r²SCAN single point with band energies, 3 runs (20 atoms, 20 k-points): from 10 s (bands at 41 k-points) to 18 s (bands at 59 k-points) on 16 vCPUs (AMD EPYC), summing to 44 s.", "Our DFT code, r²SCAN single point with band energies (20 atoms, 32 k-points, bands at 4 k-points): 24 s on 4 vCPUs (AMD EPYC).", "Our DFT code, HSE06 single point with band energies (20 atoms, 32 k-points, bands at 4 k-points): 4.3 min on 32 vCPUs (AMD EPYC).", "Our DFT code, r²SCAN DFPT Γ-point phonons, permittivity and Born charges with their ground state (20 atoms, 40 k-points, 240-point k-mesh for the density and further k-points of its own for the field's response): 8.1 min on 16 vCPUs (AMD EPYC).", "Our DFT code, r²SCAN DFPT Γ-point phonons with their ground state (20 atoms, 162 k-points): 3.9 min on 16 vCPUs (AMD EPYC).", "pydefect, finite-size charge corrections, 36 runs: 2 to 4 s each on 4 vCPUs, summing to 99 s.", "Its runs, timed or not, include those on the perfect crystal, and the semilocal search for the defect's structures."]}}